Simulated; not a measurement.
{"series": "Wet etching by H₂SO₅, as an oxidant, with 3 further water molecules: Si(SiH₃)–SiH₃, with OH or F on the centre", "what_changes": "the number of F groups on the centre", "about": "These values are gathered from the members' own records, and the series may have further members that aren't given here. A pair of members is compared in the methods that have both. The methods disagree on it if two put it in opposite orders, each by more than any stated margin, and it's otherwise too close to tell if one is within that margin. Signs are counted likewise. A percentage is null where the mean size is within the margin. Agreement between methods doesn't show that they're right.", "quantities": [{"quantity": "the free-energy barrier at 25 °C, in kJ/mol, as the largest rise from the separate reactants, their complex or an intermediate", "methods_and_checks": ["Each cluster is a free molecule, whose name gives the bond that breaks after a dash, or as atoms 1 and 2 of its SMILES, and one step's rate isn't a film's etch rate. The functionals' values are def2-TZVPD single points by PySCF 2.15.1, in SMD water unless another continuum is named, on B3LYP-D4's structures, which a learned potential proposed, and with B3LYP-D4's vibrations. Any CCSD(T) is Psi4 1.11's DLPNO, with MP2's correction to the basis limit and ωB97M-V's solvation. The separate reactants are the cluster alone, and the etchant with its waters, each at 1 mol/L but for water, which is pure. Every method's barrier is along the path whose top is the lowest found by ωB97M-V, though it may start from a minimum beside that path, and every method's highest free energy is on that same path, which needn't be the lowest by the other methods. These calculations missed their check against measurements. ωB97M-V's barriers are 13 kJ/mol (17%) off on average for molecules in water, and order 49 of 53 clearly different pairs rightly, but its differences are about as far off as the measured ones are large. Against films' etch rates it's 27 kJ/mol (30%) off for Si, Ge and their compounds, and 44 (54%) too low for metals' oxides. It orders only 24 of 35 clear pairs of films rightly, and wrongly makes nitride faster than silica in dilute HF, and Ge slower than Si in H₂O₂.", "In our oxidations by peroxides, ωB97M-V is on average 14 kJ/mol (about 12% of the barrier) above CCSD(T) at 100 highest saddles whose O–O is over 1.7 Å, by up to 49, but on average level with it at 292 shorter ones. So a barrier with a long O–O is probably too high, and its choice between two mechanisms with unlike O–O lengths is unreliable.", "The products' complex is the lowest oxidised form that was found, which may lie further steps beyond the last saddle.", "The etchant's parts start together, and the cost of bringing them together from a dilute bath is left out."], "members": [{"member": "Si(SiH₃)(OH)₂–SiH₃", "note": "Oxidation in one step. Its zero leaves out the coming together of HSO₅⁻ and H₃O⁺ from a dilute bath, whose free energy is +20 kJ/mol by ωB97M-V at 1 mol/L, from three waters round each. Its record lists a doubt.", "ωB97M-V": 93.6, "PBE0-D3(BJ)": 86.4, "r²SCAN-D4": 66.1, "LC-ωPBE-D3(BJ)": 102.7, "ωB97M-V in C-PCM": 97.1}, {"member": "Si(SiH₃)F₂–SiH₃", "note": "Oxidation in several steps. Its zero leaves out the coming together of HSO₅⁻ and H₃O⁺ from a dilute bath, whose free energy is +20 kJ/mol by ωB97M-V at 1 mol/L, from three waters round each. Its record lists a doubt.", "ωB97M-V": 76.3, "PBE0-D3(BJ)": 67.7, "LC-ωPBE-D3(BJ)": 89.6, "ωB97M-V in C-PCM": 95.3}]}, {"quantity": "the path's highest free energy above the separate reactants at 25 °C, in kJ/mol", "methods_and_checks": ["Each cluster is a free molecule, whose name gives the bond that breaks after a dash, or as atoms 1 and 2 of its SMILES, and one step's rate isn't a film's etch rate. The functionals' values are def2-TZVPD single points by PySCF 2.15.1, in SMD water unless another continuum is named, on B3LYP-D4's structures, which a learned potential proposed, and with B3LYP-D4's vibrations. Any CCSD(T) is Psi4 1.11's DLPNO, with MP2's correction to the basis limit and ωB97M-V's solvation. The separate reactants are the cluster alone, and the etchant with its waters, each at 1 mol/L but for water, which is pure. Every method's barrier is along the path whose top is the lowest found by ωB97M-V, though it may start from a minimum beside that path, and every method's highest free energy is on that same path, which needn't be the lowest by the other methods. These calculations missed their check against measurements. ωB97M-V's barriers are 13 kJ/mol (17%) off on average for molecules in water, and order 49 of 53 clearly different pairs rightly, but its differences are about as far off as the measured ones are large. Against films' etch rates it's 27 kJ/mol (30%) off for Si, Ge and their compounds, and 44 (54%) too low for metals' oxides. It orders only 24 of 35 clear pairs of films rightly, and wrongly makes nitride faster than silica in dilute HF, and Ge slower than Si in H₂O₂.", "In our oxidations by peroxides, ωB97M-V is on average 14 kJ/mol (about 12% of the barrier) above CCSD(T) at 100 highest saddles whose O–O is over 1.7 Å, by up to 49, but on average level with it at 292 shorter ones. So a barrier with a long O–O is probably too high, and its choice between two mechanisms with unlike O–O lengths is unreliable.", "The products' complex is the lowest oxidised form that was found, which may lie further steps beyond the last saddle.", "The etchant's parts start together, and the cost of bringing them together from a dilute bath is left out."], "members": [{"member": "Si(SiH₃)(OH)₂–SiH₃", "ωB97M-V": 93.6, "PBE0-D3(BJ)": 86.4, "r²SCAN-D4": 66.1, "LC-ωPBE-D3(BJ)": 102.7, "ωB97M-V in C-PCM": 97.1}, {"member": "Si(SiH₃)F₂–SiH₃", "ωB97M-V": 76.3, "PBE0-D3(BJ)": 67.7, "LC-ωPBE-D3(BJ)": 89.6, "ωB97M-V in C-PCM": 95.3}]}, {"quantity": "the free energy of the whole reaction with the neutral reagent, between separate molecules with no explicit water at 25 °C, in kJ/mol", "methods_and_checks": ["Each cluster is a free molecule, whose name gives the bond that breaks after a dash, or as atoms 1 and 2 of its SMILES, and one step's rate isn't a film's etch rate. The functionals' values are def2-TZVPD single points by PySCF 2.15.1, in SMD water unless another continuum is named, on B3LYP-D4's structures, which a learned potential proposed, and with B3LYP-D4's vibrations. Any CCSD(T) is Psi4 1.11's DLPNO, with MP2's correction to the basis limit and ωB97M-V's solvation. The separate reactants are the cluster alone, and the etchant with its waters, each at 1 mol/L but for water, which is pure.", "Against eight measured equilibria, ωB97M-V's net reactions are 28 kJ/mol (109%) too favourable for the four in which HF replaces a borate's OH, and 6 (47%) off on average for the rest."], "members": [{"member": "Si(SiH₃)(OH)₂–SiH₃", "ωB97M-V": -568.3, "PBE0-D3(BJ)": -541.2, "r²SCAN-D4": -549.5, "LC-ωPBE-D3(BJ)": -560.0, "CCSD(T)": -575.8, "ωB97M-V in C-PCM": -569.9}, {"member": "Si(SiH₃)F₂–SiH₃", "ωB97M-V": -572.0, "PBE0-D3(BJ)": -545.6, "r²SCAN-D4": -553.6, "LC-ωPBE-D3(BJ)": -564.6, "CCSD(T)": -580.6, "ωB97M-V in C-PCM": -573.6}], "agreement": {"margin": 4.0, "all methods": {"on_each_member's_sign": {"agree": 2, "disagree": 0}, "on_each_pair's_order": {"agree": 0, "disagree": 0, "too_close_to_tell": 1}}, "PBE0-D3(BJ) against ωB97M-V": {"on_each_member's_sign": {"agree": 2, "disagree": 0}, "on_each_pair's_order": {"agree": 0, "disagree": 0, "too_close_to_tell": 1}, "mean_difference": 26.7, "mean_absolute_difference_as_percent_of_the_mean_size": 4.7, "mean_absolute_difference_in_changes_between_members_as_percent_of_their_mean_size": null}, "r²SCAN-D4 against ωB97M-V": {"on_each_member's_sign": {"agree": 2, "disagree": 0}, "on_each_pair's_order": {"agree": 0, "disagree": 0, "too_close_to_tell": 1}, "mean_difference": 18.6, "mean_absolute_difference_as_percent_of_the_mean_size": 3.3, "mean_absolute_difference_in_changes_between_members_as_percent_of_their_mean_size": null}, "LC-ωPBE-D3(BJ) against ωB97M-V": {"on_each_member's_sign": {"agree": 2, "disagree": 0}, "on_each_pair's_order": {"agree": 0, "disagree": 0, "too_close_to_tell": 1}, "mean_difference": 7.85, "mean_absolute_difference_as_percent_of_the_mean_size": 1.4, "mean_absolute_difference_in_changes_between_members_as_percent_of_their_mean_size": null}, "CCSD(T) against ωB97M-V": {"on_each_member's_sign": {"agree": 2, "disagree": 0}, "on_each_pair's_order": {"agree": 0, "disagree": 0, "too_close_to_tell": 1}, "mean_difference": -8.05, "mean_absolute_difference_as_percent_of_the_mean_size": 1.4, "mean_absolute_difference_in_changes_between_members_as_percent_of_their_mean_size": null}, "ωB97M-V in C-PCM against ωB97M-V": {"on_each_member's_sign": {"agree": 2, "disagree": 0}, "on_each_pair's_order": {"agree": 0, "disagree": 0, "too_close_to_tell": 1}, "mean_difference": -1.6, "mean_absolute_difference_as_percent_of_the_mean_size": 0.3, "mean_absolute_difference_in_changes_between_members_as_percent_of_their_mean_size": null}}}]}